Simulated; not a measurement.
{"series": "on several surfaces: InCl₃ monomer binds at X–H and loses Cl as HCl", "what_changes": "the surface", "about": "These values are gathered from the members' own records, and the series may have further members that aren't given here. A pair of members is compared in the methods that have both. The methods disagree on it if two put it in opposite orders, each by more than any stated margin, and it's otherwise too close to tell if one is within that margin. Signs are counted likewise. A percentage is null where the mean size is within the margin. Agreement between methods doesn't show that they're right.", "quantities": [{"quantity": "the barrier from the lowest earlier minimum on the surface to the saddle, in eV", "methods_and_checks": [{"for": ["Si(100)-(2×1), with one H on each dimer atom"], "about": "Plane-wave PAW DFT on slabs in VASP 6.6.1, with no zero-point terms. A learned potential proposed the structures, r²SCAN+rVV10 converged them, and any other method is a single point on those. This sort of step hasn't been checked against measurements. Where 17 of our saddles' energies from the gas were set against experiments, mostly for small molecules on silicon and metals, r²SCAN+rVV10 was off by 0.38 eV on average (70% of their mean size), and too low in 16. On the same structures the error was 0.30 eV (55%) in rev-vdW-DF2, 0.28 eV (51%) in RPBE. These checks, and any counts of repeated searches, are from calculations in our DFT code, another code. On our DFT code's structures for 81 cases, VASP's barriers and energies differed from that code's by a mean 0.016 eV in r²SCAN+rVV10 (1.4% of their mean size), by 0.009 eV or less in HSE06-D3(BJ) and RPBE (under 1%), and by 0.031 eV in rev-vdW-DF2 (3%). In the 38 quickest of 64 cases that were repeated whole, r²SCAN+rVV10's values differed by a median 0.013 eV (1%). But three of those searches ended with another path or site, and had values up to fourfold, or 1.5 eV, apart. RPBE has no dispersion term, so can put a state that dispersion binds, as it does a large adsorbed molecule, far too high. The methods' agreement is therefore also counted without it. A value “on a cluster” is a hybrid's on the slab, corrected to the named method on a cluster that is cut from it, and so isn't independent of that hybrid's."}, {"for": ["amorphous InGaZnO₄ with 6.9 OH per nm²", "hydroxylated monoclinic HfO₂(-111), with 2.3 terminal OH and 2.3 bridging OH per nm²", "hydroxylated wurtzite ZnO(0001), with 5.6 bridging OH per nm²", "hydroxylated α-Al₂O₃(0001), with 15.3 bridging OH per nm²"], "about": "Plane-wave PAW DFT on slabs in VASP 6.6.1, with no zero-point terms. A learned potential proposed the structures, r²SCAN+rVV10 converged them, and any other method is a single point on those. This sort of step missed our check against measurements. Against 4 measured apparent activation energies, of silanes with silica's OH and of water with Al–CH₃, with zero-point terms added, r²SCAN+rVV10 was off by 0.27 eV on average (31% of their mean size), and too low in 2. On the same structures the error was 0.26 eV (30%) in HSE06-D3(BJ), 0.28 eV (33%) in rev-vdW-DF2, 0.48 eV (56%) in RPBE. Of 5 differences over 0.3 eV between those cases, r²SCAN+rVV10 had the right sign in 3, and was off by 0.45 eV (55%) on average. One reference was measured in supercritical CO₂, and one is our slope through two measured rates. No barrier of a metal precursor, or on a nitride, was checked. As a rough test of energies, one molecule's ligand exchanges in r²SCAN+rVV10 released this share of a whole cycle's measured heat, which includes the film's condensation: 72% for Al₂O₃. These checks, and any counts of repeated searches, are from calculations in our DFT code, another code. On our DFT code's structures for 81 cases, VASP's barriers and energies differed from that code's by a mean 0.016 eV in r²SCAN+rVV10 (1.4% of their mean size), by 0.009 eV or less in HSE06-D3(BJ) and RPBE (under 1%), and by 0.031 eV in rev-vdW-DF2 (3%). In the 38 quickest of 64 cases that were repeated whole, r²SCAN+rVV10's values differed by a median 0.013 eV (1%). But three of those searches ended with another path or site, and had values up to fourfold, or 1.5 eV, apart. RPBE has no dispersion term, so can put a state that dispersion binds, as it does a large adsorbed molecule, far too high. The methods' agreement is therefore also counted without it."}, {"for": ["α-cristobalite SiO₂(101) with 4.9 single silanols per nm²", "β-Si₃N₄(0001) with 6.0 NH₂ and 6.0 NH per nm²"], "about": "Plane-wave PAW DFT on slabs in VASP 6.6.1, with no zero-point terms. A learned potential proposed the structures, r²SCAN+rVV10 converged them, and any other method is a single point on those. This sort of step missed our check against measurements. Against 4 measured apparent activation energies, of silanes with silica's OH and of water with Al–CH₃, with zero-point terms added, r²SCAN+rVV10 was off by 0.27 eV on average (31% of their mean size), and too low in 2. On the same structures the error was 0.26 eV (30%) in HSE06-D3(BJ), 0.28 eV (33%) in rev-vdW-DF2, 0.48 eV (56%) in RPBE. Of 5 differences over 0.3 eV between those cases, r²SCAN+rVV10 had the right sign in 3, and was off by 0.45 eV (55%) on average. One reference was measured in supercritical CO₂, and one is our slope through two measured rates. No barrier of a metal precursor, or on a nitride, was checked. As a rough test of energies, one molecule's ligand exchanges in r²SCAN+rVV10 released this share of a whole cycle's measured heat, which includes the film's condensation: 72% for Al₂O₃. These checks, and any counts of repeated searches, are from calculations in our DFT code, another code. On our DFT code's structures for 81 cases, VASP's barriers and energies differed from that code's by a mean 0.016 eV in r²SCAN+rVV10 (1.4% of their mean size), by 0.009 eV or less in HSE06-D3(BJ) and RPBE (under 1%), and by 0.031 eV in rev-vdW-DF2 (3%). In the 38 quickest of 64 cases that were repeated whole, r²SCAN+rVV10's values differed by a median 0.013 eV (1%). But three of those searches ended with another path or site, and had values up to fourfold, or 1.5 eV, apart. RPBE has no dispersion term, so can put a state that dispersion binds, as it does a large adsorbed molecule, far too high. The methods' agreement is therefore also counted without it. A value “on a cluster” is a hybrid's on the slab, corrected to the named method on a cluster that is cut from it, and so isn't independent of that hybrid's."}], "members": [{"member": "Si(100)-(2×1), with one H on each dimer atom", "note": "Its own record lists a doubt.", "r²SCAN+rVV10": 1.06, "HSE06-D3(BJ)": 1.09, "rev-vdW-DF2": 0.94, "RPBE": 1.12, "ωB97M-V on a cluster": 1.35}, {"member": "amorphous InGaZnO₄ with 6.9 OH per nm²", "note": "Its own record lists a doubt. A deeper minimum, in which a bond had already parted, isn't counted. It lies at whichever site of one amorphous patch its own search chose, so a difference from another member can be that of their sites.", "r²SCAN+rVV10": 1.44, "HSE06-D3(BJ)": 1.37, "rev-vdW-DF2": 1.25, "RPBE": 1.06}, {"member": "hydroxylated monoclinic HfO₂(-111), with 2.3 terminal OH and 2.3 bridging OH per nm²", "note": "The path rises with no saddle."}, {"member": "hydroxylated wurtzite ZnO(0001), with 5.6 bridging OH per nm²", "note": "Its own record lists a doubt. Its barrier is out of a deeper well, in which a ligand has passed to the surface. Its saddle is very loose, or another motion's.", "r²SCAN+rVV10": 2.3, "HSE06-D3(BJ)": 2.44, "rev-vdW-DF2": 2.16, "RPBE": 2.08}, {"member": "hydroxylated α-Al₂O₃(0001), with 15.3 bridging OH per nm²", "note": "Its own record lists a doubt. Its saddle is very loose, or another motion's.", "r²SCAN+rVV10": 1.86, "HSE06-D3(BJ)": 1.83, "rev-vdW-DF2": 1.7, "RPBE": 1.52}, {"member": "α-cristobalite SiO₂(101) with 4.9 single silanols per nm²", "r²SCAN+rVV10": 0.66, "CCSD(T) on a cluster": 0.78, "HSE06-D3(BJ)": 0.76, "rev-vdW-DF2": 0.69, "RPBE": 0.99, "ωB97M-V on a cluster": 0.8}, {"member": "β-Si₃N₄(0001) with 6.0 NH₂ and 6.0 NH per nm²", "r²SCAN+rVV10": 0.8, "HSE06-D3(BJ)": 0.82, "rev-vdW-DF2": 0.81, "RPBE": 1.29, "ωB97M-V on a cluster": 0.94}], "agreement": {"margin": 0.03, "all methods but RPBE and ωB97M-V on a cluster and CCSD(T) on a cluster": {"on_each_member's_sign": {"agree": 6, "disagree": 0}, "on_each_pair's_order": {"agree": 15, "disagree": 0}}, "all methods": {"on_each_member's_sign": {"agree": 6, "disagree": 0}, "on_each_pair's_order": {"agree": 12, "disagree": 3}}, "HSE06-D3(BJ) against r²SCAN+rVV10": {"on_each_member's_sign": {"agree": 6, "disagree": 0}, "on_each_pair's_order": {"agree": 15, "disagree": 0}, "mean_difference": 0.0317, "mean_absolute_difference_as_percent_of_the_mean_size": 4.8, "mean_absolute_difference_in_changes_between_members_as_percent_of_their_mean_size": 12.3}, "rev-vdW-DF2 against r²SCAN+rVV10": {"on_each_member's_sign": {"agree": 6, "disagree": 0}, "on_each_pair's_order": {"agree": 15, "disagree": 0}, "mean_difference": -0.095, "mean_absolute_difference_as_percent_of_the_mean_size": 8.0, "mean_absolute_difference_in_changes_between_members_as_percent_of_their_mean_size": 13.9}, "RPBE against r²SCAN+rVV10": {"on_each_member's_sign": {"agree": 6, "disagree": 0}, "on_each_pair's_order": {"agree": 12, "disagree": 3}, "mean_difference": -0.01, "mean_absolute_difference_as_percent_of_the_mean_size": 22.4, "mean_absolute_difference_in_changes_between_members_as_percent_of_their_mean_size": 56.5}, "ωB97M-V on a cluster against r²SCAN+rVV10": {"on_each_member's_sign": {"agree": 3, "disagree": 0}, "on_each_pair's_order": {"agree": 3, "disagree": 0}, "mean_difference": 0.19, "mean_absolute_difference_as_percent_of_the_mean_size": 22.6, "mean_absolute_difference_in_changes_between_members_as_percent_of_their_mean_size": 37.5}}}, {"quantity": "the largest rise on the whole way from the reactants to the products, any desorption included, in eV", "methods_and_checks": [{"for": ["Si(100)-(2×1), with one H on each dimer atom"], "about": "Plane-wave PAW DFT on slabs in VASP 6.6.1, with no zero-point terms. A learned potential proposed the structures, r²SCAN+rVV10 converged them, and any other method is a single point on those. This sort of step hasn't been checked against measurements. Where 17 of our saddles' energies from the gas were set against experiments, mostly for small molecules on silicon and metals, r²SCAN+rVV10 was off by 0.38 eV on average (70% of their mean size), and too low in 16. On the same structures the error was 0.30 eV (55%) in rev-vdW-DF2, 0.28 eV (51%) in RPBE. These checks, and any counts of repeated searches, are from calculations in our DFT code, another code. On our DFT code's structures for 81 cases, VASP's barriers and energies differed from that code's by a mean 0.016 eV in r²SCAN+rVV10 (1.4% of their mean size), by 0.009 eV or less in HSE06-D3(BJ) and RPBE (under 1%), and by 0.031 eV in rev-vdW-DF2 (3%). In the 38 quickest of 64 cases that were repeated whole, r²SCAN+rVV10's values differed by a median 0.013 eV (1%). But three of those searches ended with another path or site, and had values up to fourfold, or 1.5 eV, apart. RPBE has no dispersion term, so can put a state that dispersion binds, as it does a large adsorbed molecule, far too high. The methods' agreement is therefore also counted without it. A value “on a cluster” is a hybrid's on the slab, corrected to the named method on a cluster that is cut from it, and so isn't independent of that hybrid's."}, {"for": ["amorphous InGaZnO₄ with 6.9 OH per nm²", "hydroxylated monoclinic HfO₂(-111), with 2.3 terminal OH and 2.3 bridging OH per nm²", "hydroxylated wurtzite ZnO(0001), with 5.6 bridging OH per nm²", "hydroxylated α-Al₂O₃(0001), with 15.3 bridging OH per nm²"], "about": "Plane-wave PAW DFT on slabs in VASP 6.6.1, with no zero-point terms. A learned potential proposed the structures, r²SCAN+rVV10 converged them, and any other method is a single point on those. This sort of step missed our check against measurements. Against 4 measured apparent activation energies, of silanes with silica's OH and of water with Al–CH₃, with zero-point terms added, r²SCAN+rVV10 was off by 0.27 eV on average (31% of their mean size), and too low in 2. On the same structures the error was 0.26 eV (30%) in HSE06-D3(BJ), 0.28 eV (33%) in rev-vdW-DF2, 0.48 eV (56%) in RPBE. Of 5 differences over 0.3 eV between those cases, r²SCAN+rVV10 had the right sign in 3, and was off by 0.45 eV (55%) on average. One reference was measured in supercritical CO₂, and one is our slope through two measured rates. No barrier of a metal precursor, or on a nitride, was checked. As a rough test of energies, one molecule's ligand exchanges in r²SCAN+rVV10 released this share of a whole cycle's measured heat, which includes the film's condensation: 72% for Al₂O₃. These checks, and any counts of repeated searches, are from calculations in our DFT code, another code. On our DFT code's structures for 81 cases, VASP's barriers and energies differed from that code's by a mean 0.016 eV in r²SCAN+rVV10 (1.4% of their mean size), by 0.009 eV or less in HSE06-D3(BJ) and RPBE (under 1%), and by 0.031 eV in rev-vdW-DF2 (3%). In the 38 quickest of 64 cases that were repeated whole, r²SCAN+rVV10's values differed by a median 0.013 eV (1%). But three of those searches ended with another path or site, and had values up to fourfold, or 1.5 eV, apart. RPBE has no dispersion term, so can put a state that dispersion binds, as it does a large adsorbed molecule, far too high. The methods' agreement is therefore also counted without it."}, {"for": ["α-cristobalite SiO₂(101) with 4.9 single silanols per nm²", "β-Si₃N₄(0001) with 6.0 NH₂ and 6.0 NH per nm²"], "about": "Plane-wave PAW DFT on slabs in VASP 6.6.1, with no zero-point terms. A learned potential proposed the structures, r²SCAN+rVV10 converged them, and any other method is a single point on those. This sort of step missed our check against measurements. Against 4 measured apparent activation energies, of silanes with silica's OH and of water with Al–CH₃, with zero-point terms added, r²SCAN+rVV10 was off by 0.27 eV on average (31% of their mean size), and too low in 2. On the same structures the error was 0.26 eV (30%) in HSE06-D3(BJ), 0.28 eV (33%) in rev-vdW-DF2, 0.48 eV (56%) in RPBE. Of 5 differences over 0.3 eV between those cases, r²SCAN+rVV10 had the right sign in 3, and was off by 0.45 eV (55%) on average. One reference was measured in supercritical CO₂, and one is our slope through two measured rates. No barrier of a metal precursor, or on a nitride, was checked. As a rough test of energies, one molecule's ligand exchanges in r²SCAN+rVV10 released this share of a whole cycle's measured heat, which includes the film's condensation: 72% for Al₂O₃. These checks, and any counts of repeated searches, are from calculations in our DFT code, another code. On our DFT code's structures for 81 cases, VASP's barriers and energies differed from that code's by a mean 0.016 eV in r²SCAN+rVV10 (1.4% of their mean size), by 0.009 eV or less in HSE06-D3(BJ) and RPBE (under 1%), and by 0.031 eV in rev-vdW-DF2 (3%). In the 38 quickest of 64 cases that were repeated whole, r²SCAN+rVV10's values differed by a median 0.013 eV (1%). But three of those searches ended with another path or site, and had values up to fourfold, or 1.5 eV, apart. RPBE has no dispersion term, so can put a state that dispersion binds, as it does a large adsorbed molecule, far too high. The methods' agreement is therefore also counted without it. A value “on a cluster” is a hybrid's on the slab, corrected to the named method on a cluster that is cut from it, and so isn't independent of that hybrid's."}], "members": [{"member": "Si(100)-(2×1), with one H on each dimer atom", "note": "Its own record lists a doubt.", "r²SCAN+rVV10": 1.06, "HSE06-D3(BJ)": 1.09, "rev-vdW-DF2": 0.94, "RPBE": 1.36, "ωB97M-V on a cluster": 1.35}, {"member": "amorphous InGaZnO₄ with 6.9 OH per nm²", "note": "Its own record lists a doubt. A deeper minimum, in which a bond had already parted, isn't counted. It lies at whichever site of one amorphous patch its own search chose, so a difference from another member can be that of their sites.", "r²SCAN+rVV10": 1.82, "HSE06-D3(BJ)": 1.66, "rev-vdW-DF2": 1.52, "RPBE": 1.06}, {"member": "hydroxylated monoclinic HfO₂(-111), with 2.3 terminal OH and 2.3 bridging OH per nm²", "note": "No saddle was found.", "r²SCAN+rVV10": 2.23, "HSE06-D3(BJ)": 2.17, "rev-vdW-DF2": 1.92, "RPBE": 1.41}, {"member": "hydroxylated wurtzite ZnO(0001), with 5.6 bridging OH per nm²", "note": "Its own record lists a doubt. Its barrier is out of a deeper well, in which a ligand has passed to the surface. ", "r²SCAN+rVV10": 2.76, "HSE06-D3(BJ)": 2.85, "rev-vdW-DF2": 2.49, "RPBE": 2.08}, {"member": "hydroxylated α-Al₂O₃(0001), with 15.3 bridging OH per nm²", "note": "Its own record lists a doubt.", "r²SCAN+rVV10": 2.32, "HSE06-D3(BJ)": 2.3, "rev-vdW-DF2": 2.13, "RPBE": 1.56}, {"member": "α-cristobalite SiO₂(101) with 4.9 single silanols per nm²", "r²SCAN+rVV10": 1.07, "CCSD(T) on a cluster": 1.01, "HSE06-D3(BJ)": 1.11, "rev-vdW-DF2": 1.03, "RPBE": 0.99, "ωB97M-V on a cluster": 1.06}, {"member": "β-Si₃N₄(0001) with 6.0 NH₂ and 6.0 NH per nm²", "r²SCAN+rVV10": 1.85, "HSE06-D3(BJ)": 1.88, "rev-vdW-DF2": 1.79, "RPBE": 1.62, "ωB97M-V on a cluster": 1.83}], "agreement": {"margin": 0.03, "all methods but RPBE and ωB97M-V on a cluster and CCSD(T) on a cluster": {"on_each_member's_sign": {"agree": 7, "disagree": 0}, "on_each_pair's_order": {"agree": 19, "disagree": 0, "too_close_to_tell": 2}}, "all methods": {"on_each_member's_sign": {"agree": 7, "disagree": 0}, "on_each_pair's_order": {"agree": 16, "disagree": 4, "too_close_to_tell": 1}}, "HSE06-D3(BJ) against r²SCAN+rVV10": {"on_each_member's_sign": {"agree": 7, "disagree": 0}, "on_each_pair's_order": {"agree": 19, "disagree": 0, "too_close_to_tell": 2}, "mean_difference": -0.00714, "mean_absolute_difference_as_percent_of_the_mean_size": 3.3, "mean_absolute_difference_in_changes_between_members_as_percent_of_their_mean_size": 12.5}, "rev-vdW-DF2 against r²SCAN+rVV10": {"on_each_member's_sign": {"agree": 7, "disagree": 0}, "on_each_pair's_order": {"agree": 19, "disagree": 0, "too_close_to_tell": 2}, "mean_difference": -0.184, "mean_absolute_difference_as_percent_of_the_mean_size": 9.8, "mean_absolute_difference_in_changes_between_members_as_percent_of_their_mean_size": 18.0}, "RPBE against r²SCAN+rVV10": {"on_each_member's_sign": {"agree": 7, "disagree": 0}, "on_each_pair's_order": {"agree": 16, "disagree": 3, "too_close_to_tell": 2}, "mean_difference": -0.433, "mean_absolute_difference_as_percent_of_the_mean_size": 27.7, "mean_absolute_difference_in_changes_between_members_as_percent_of_their_mean_size": 65.5}, "ωB97M-V on a cluster against r²SCAN+rVV10": {"on_each_member's_sign": {"agree": 3, "disagree": 0}, "on_each_pair's_order": {"agree": 2, "disagree": 0, "too_close_to_tell": 1}, "mean_difference": 0.0867, "mean_absolute_difference_as_percent_of_the_mean_size": 8.0, "mean_absolute_difference_in_changes_between_members_as_percent_of_their_mean_size": 39.2}}}, {"quantity": "the saddle's energy from the gas, in eV", "methods_and_checks": [{"for": ["Si(100)-(2×1), with one H on each dimer atom"], "about": "Plane-wave PAW DFT on slabs in VASP 6.6.1, with no zero-point terms. A learned potential proposed the structures, r²SCAN+rVV10 converged them, and any other method is a single point on those. This sort of step hasn't been checked against measurements. Where 17 of our saddles' energies from the gas were set against experiments, mostly for small molecules on silicon and metals, r²SCAN+rVV10 was off by 0.38 eV on average (70% of their mean size), and too low in 16. On the same structures the error was 0.30 eV (55%) in rev-vdW-DF2, 0.28 eV (51%) in RPBE. These checks, and any counts of repeated searches, are from calculations in our DFT code, another code. On our DFT code's structures for 81 cases, VASP's barriers and energies differed from that code's by a mean 0.016 eV in r²SCAN+rVV10 (1.4% of their mean size), by 0.009 eV or less in HSE06-D3(BJ) and RPBE (under 1%), and by 0.031 eV in rev-vdW-DF2 (3%). In the 38 quickest of 64 cases that were repeated whole, r²SCAN+rVV10's values differed by a median 0.013 eV (1%). But three of those searches ended with another path or site, and had values up to fourfold, or 1.5 eV, apart. RPBE has no dispersion term, so can put a state that dispersion binds, as it does a large adsorbed molecule, far too high. The methods' agreement is therefore also counted without it. A value “on a cluster” is a hybrid's on the slab, corrected to the named method on a cluster that is cut from it, and so isn't independent of that hybrid's."}, {"for": ["amorphous InGaZnO₄ with 6.9 OH per nm²", "hydroxylated monoclinic HfO₂(-111), with 2.3 terminal OH and 2.3 bridging OH per nm²", "hydroxylated wurtzite ZnO(0001), with 5.6 bridging OH per nm²", "hydroxylated α-Al₂O₃(0001), with 15.3 bridging OH per nm²"], "about": "Plane-wave PAW DFT on slabs in VASP 6.6.1, with no zero-point terms. A learned potential proposed the structures, r²SCAN+rVV10 converged them, and any other method is a single point on those. This sort of step missed our check against measurements. Against 4 measured apparent activation energies, of silanes with silica's OH and of water with Al–CH₃, with zero-point terms added, r²SCAN+rVV10 was off by 0.27 eV on average (31% of their mean size), and too low in 2. On the same structures the error was 0.26 eV (30%) in HSE06-D3(BJ), 0.28 eV (33%) in rev-vdW-DF2, 0.48 eV (56%) in RPBE. Of 5 differences over 0.3 eV between those cases, r²SCAN+rVV10 had the right sign in 3, and was off by 0.45 eV (55%) on average. One reference was measured in supercritical CO₂, and one is our slope through two measured rates. No barrier of a metal precursor, or on a nitride, was checked. As a rough test of energies, one molecule's ligand exchanges in r²SCAN+rVV10 released this share of a whole cycle's measured heat, which includes the film's condensation: 72% for Al₂O₃. These checks, and any counts of repeated searches, are from calculations in our DFT code, another code. On our DFT code's structures for 81 cases, VASP's barriers and energies differed from that code's by a mean 0.016 eV in r²SCAN+rVV10 (1.4% of their mean size), by 0.009 eV or less in HSE06-D3(BJ) and RPBE (under 1%), and by 0.031 eV in rev-vdW-DF2 (3%). In the 38 quickest of 64 cases that were repeated whole, r²SCAN+rVV10's values differed by a median 0.013 eV (1%). But three of those searches ended with another path or site, and had values up to fourfold, or 1.5 eV, apart. RPBE has no dispersion term, so can put a state that dispersion binds, as it does a large adsorbed molecule, far too high. The methods' agreement is therefore also counted without it."}, {"for": ["α-cristobalite SiO₂(101) with 4.9 single silanols per nm²", "β-Si₃N₄(0001) with 6.0 NH₂ and 6.0 NH per nm²"], "about": "Plane-wave PAW DFT on slabs in VASP 6.6.1, with no zero-point terms. A learned potential proposed the structures, r²SCAN+rVV10 converged them, and any other method is a single point on those. This sort of step missed our check against measurements. Against 4 measured apparent activation energies, of silanes with silica's OH and of water with Al–CH₃, with zero-point terms added, r²SCAN+rVV10 was off by 0.27 eV on average (31% of their mean size), and too low in 2. On the same structures the error was 0.26 eV (30%) in HSE06-D3(BJ), 0.28 eV (33%) in rev-vdW-DF2, 0.48 eV (56%) in RPBE. Of 5 differences over 0.3 eV between those cases, r²SCAN+rVV10 had the right sign in 3, and was off by 0.45 eV (55%) on average. One reference was measured in supercritical CO₂, and one is our slope through two measured rates. No barrier of a metal precursor, or on a nitride, was checked. As a rough test of energies, one molecule's ligand exchanges in r²SCAN+rVV10 released this share of a whole cycle's measured heat, which includes the film's condensation: 72% for Al₂O₃. These checks, and any counts of repeated searches, are from calculations in our DFT code, another code. On our DFT code's structures for 81 cases, VASP's barriers and energies differed from that code's by a mean 0.016 eV in r²SCAN+rVV10 (1.4% of their mean size), by 0.009 eV or less in HSE06-D3(BJ) and RPBE (under 1%), and by 0.031 eV in rev-vdW-DF2 (3%). In the 38 quickest of 64 cases that were repeated whole, r²SCAN+rVV10's values differed by a median 0.013 eV (1%). But three of those searches ended with another path or site, and had values up to fourfold, or 1.5 eV, apart. RPBE has no dispersion term, so can put a state that dispersion binds, as it does a large adsorbed molecule, far too high. The methods' agreement is therefore also counted without it. A value “on a cluster” is a hybrid's on the slab, corrected to the named method on a cluster that is cut from it, and so isn't independent of that hybrid's."}], "members": [{"member": "Si(100)-(2×1), with one H on each dimer atom", "note": "Its own record lists a doubt.", "r²SCAN+rVV10": 0.33, "HSE06-D3(BJ)": 0.19, "rev-vdW-DF2": 0.25, "RPBE": 1.36, "ωB97M-V on a cluster": 0.54}, {"member": "amorphous InGaZnO₄ with 6.9 OH per nm²", "note": "Its own record lists a doubt. A deeper minimum, in which a bond had already parted, isn't counted. It lies at whichever site of one amorphous patch its own search chose, so a difference from another member can be that of their sites.", "r²SCAN+rVV10": -1.0, "HSE06-D3(BJ)": -0.93, "rev-vdW-DF2": -0.73, "RPBE": 0.42}, {"member": "hydroxylated monoclinic HfO₂(-111), with 2.3 terminal OH and 2.3 bridging OH per nm²", "note": "The path rises with no saddle."}, {"member": "hydroxylated wurtzite ZnO(0001), with 5.6 bridging OH per nm²", "note": "Its own record lists a doubt. Its barrier is out of a deeper well, in which a ligand has passed to the surface. Its saddle is very loose, or another motion's.", "r²SCAN+rVV10": -1.47, "HSE06-D3(BJ)": -1.51, "rev-vdW-DF2": -1.17, "RPBE": -0.1}, {"member": "hydroxylated α-Al₂O₃(0001), with 15.3 bridging OH per nm²", "note": "Its own record lists a doubt. Its saddle is very loose, or another motion's.", "r²SCAN+rVV10": -0.98, "HSE06-D3(BJ)": -1.08, "rev-vdW-DF2": -0.79, "RPBE": 0.4}, {"member": "α-cristobalite SiO₂(101) with 4.9 single silanols per nm²", "r²SCAN+rVV10": -0.66, "CCSD(T) on a cluster": -0.62, "HSE06-D3(BJ)": -0.6, "rev-vdW-DF2": -0.46, "RPBE": 0.49, "ωB97M-V on a cluster": -0.61}, {"member": "β-Si₃N₄(0001) with 6.0 NH₂ and 6.0 NH per nm²", "r²SCAN+rVV10": -1.23, "HSE06-D3(BJ)": -1.37, "rev-vdW-DF2": -1.02, "RPBE": 0.31, "ωB97M-V on a cluster": -1.18}], "agreement": {"margin": 0.03, "all methods but RPBE and ωB97M-V on a cluster and CCSD(T) on a cluster": {"on_each_member's_sign": {"agree": 6, "disagree": 0}, "on_each_pair's_order": {"agree": 14, "disagree": 0, "too_close_to_tell": 1}}, "all methods": {"on_each_member's_sign": {"agree": 2, "disagree": 4}, "on_each_pair's_order": {"agree": 14, "disagree": 0, "too_close_to_tell": 1}}, "HSE06-D3(BJ) against r²SCAN+rVV10": {"on_each_member's_sign": {"agree": 6, "disagree": 0}, "on_each_pair's_order": {"agree": 14, "disagree": 0, "too_close_to_tell": 1}, "mean_difference": -0.0483, "mean_absolute_difference_as_percent_of_the_mean_size": 9.7, "mean_absolute_difference_in_changes_between_members_as_percent_of_their_mean_size": 15.9}, "rev-vdW-DF2 against r²SCAN+rVV10": {"on_each_member's_sign": {"agree": 6, "disagree": 0}, "on_each_pair's_order": {"agree": 14, "disagree": 0, "too_close_to_tell": 1}, "mean_difference": 0.182, "mean_absolute_difference_as_percent_of_the_mean_size": 22.0, "mean_absolute_difference_in_changes_between_members_as_percent_of_their_mean_size": 20.0}, "RPBE against r²SCAN+rVV10": {"on_each_member's_sign": {"agree": 2, "disagree": 4}, "on_each_pair's_order": {"agree": 14, "disagree": 0, "too_close_to_tell": 1}, "mean_difference": 1.31, "mean_absolute_difference_as_percent_of_the_mean_size": 139.2, "mean_absolute_difference_in_changes_between_members_as_percent_of_their_mean_size": 31.4}, "ωB97M-V on a cluster against r²SCAN+rVV10": {"on_each_member's_sign": {"agree": 3, "disagree": 0}, "on_each_pair's_order": {"agree": 3, "disagree": 0}, "mean_difference": 0.103, "mean_absolute_difference_as_percent_of_the_mean_size": 14.0, "mean_absolute_difference_in_changes_between_members_as_percent_of_their_mean_size": 10.3}}}, {"quantity": "the adsorption energy, in eV", "methods_and_checks": [{"for": ["Si(100)-(2×1), with one H on each dimer atom"], "about": "Plane-wave PAW DFT on slabs in VASP 6.6.1, with no zero-point terms. A learned potential proposed the structures, r²SCAN+rVV10 converged them, and any other method is a single point on those. This sort of step hasn't been checked against measurements. Where 17 of our saddles' energies from the gas were set against experiments, mostly for small molecules on silicon and metals, r²SCAN+rVV10 was off by 0.38 eV on average (70% of their mean size), and too low in 16. On the same structures the error was 0.30 eV (55%) in rev-vdW-DF2, 0.28 eV (51%) in RPBE. These checks, and any counts of repeated searches, are from calculations in our DFT code, another code. On our DFT code's structures for 81 cases, VASP's barriers and energies differed from that code's by a mean 0.016 eV in r²SCAN+rVV10 (1.4% of their mean size), by 0.009 eV or less in HSE06-D3(BJ) and RPBE (under 1%), and by 0.031 eV in rev-vdW-DF2 (3%). In the 38 quickest of 64 cases that were repeated whole, r²SCAN+rVV10's values differed by a median 0.013 eV (1%). But three of those searches ended with another path or site, and had values up to fourfold, or 1.5 eV, apart. RPBE has no dispersion term, so can put a state that dispersion binds, as it does a large adsorbed molecule, far too high. The methods' agreement is therefore also counted without it. A value “on a cluster” is a hybrid's on the slab, corrected to the named method on a cluster that is cut from it, and so isn't independent of that hybrid's."}, {"for": ["amorphous InGaZnO₄ with 6.9 OH per nm²", "hydroxylated monoclinic HfO₂(-111), with 2.3 terminal OH and 2.3 bridging OH per nm²", "hydroxylated wurtzite ZnO(0001), with 5.6 bridging OH per nm²", "hydroxylated α-Al₂O₃(0001), with 15.3 bridging OH per nm²"], "about": "Plane-wave PAW DFT on slabs in VASP 6.6.1, with no zero-point terms. A learned potential proposed the structures, r²SCAN+rVV10 converged them, and any other method is a single point on those. This sort of step missed our check against measurements. Against 4 measured apparent activation energies, of silanes with silica's OH and of water with Al–CH₃, with zero-point terms added, r²SCAN+rVV10 was off by 0.27 eV on average (31% of their mean size), and too low in 2. On the same structures the error was 0.26 eV (30%) in HSE06-D3(BJ), 0.28 eV (33%) in rev-vdW-DF2, 0.48 eV (56%) in RPBE. Of 5 differences over 0.3 eV between those cases, r²SCAN+rVV10 had the right sign in 3, and was off by 0.45 eV (55%) on average. One reference was measured in supercritical CO₂, and one is our slope through two measured rates. No barrier of a metal precursor, or on a nitride, was checked. As a rough test of energies, one molecule's ligand exchanges in r²SCAN+rVV10 released this share of a whole cycle's measured heat, which includes the film's condensation: 72% for Al₂O₃. These checks, and any counts of repeated searches, are from calculations in our DFT code, another code. On our DFT code's structures for 81 cases, VASP's barriers and energies differed from that code's by a mean 0.016 eV in r²SCAN+rVV10 (1.4% of their mean size), by 0.009 eV or less in HSE06-D3(BJ) and RPBE (under 1%), and by 0.031 eV in rev-vdW-DF2 (3%). In the 38 quickest of 64 cases that were repeated whole, r²SCAN+rVV10's values differed by a median 0.013 eV (1%). But three of those searches ended with another path or site, and had values up to fourfold, or 1.5 eV, apart. RPBE has no dispersion term, so can put a state that dispersion binds, as it does a large adsorbed molecule, far too high. The methods' agreement is therefore also counted without it."}, {"for": ["α-cristobalite SiO₂(101) with 4.9 single silanols per nm²", "β-Si₃N₄(0001) with 6.0 NH₂ and 6.0 NH per nm²"], "about": "Plane-wave PAW DFT on slabs in VASP 6.6.1, with no zero-point terms. A learned potential proposed the structures, r²SCAN+rVV10 converged them, and any other method is a single point on those. This sort of step missed our check against measurements. Against 4 measured apparent activation energies, of silanes with silica's OH and of water with Al–CH₃, with zero-point terms added, r²SCAN+rVV10 was off by 0.27 eV on average (31% of their mean size), and too low in 2. On the same structures the error was 0.26 eV (30%) in HSE06-D3(BJ), 0.28 eV (33%) in rev-vdW-DF2, 0.48 eV (56%) in RPBE. Of 5 differences over 0.3 eV between those cases, r²SCAN+rVV10 had the right sign in 3, and was off by 0.45 eV (55%) on average. One reference was measured in supercritical CO₂, and one is our slope through two measured rates. No barrier of a metal precursor, or on a nitride, was checked. As a rough test of energies, one molecule's ligand exchanges in r²SCAN+rVV10 released this share of a whole cycle's measured heat, which includes the film's condensation: 72% for Al₂O₃. These checks, and any counts of repeated searches, are from calculations in our DFT code, another code. On our DFT code's structures for 81 cases, VASP's barriers and energies differed from that code's by a mean 0.016 eV in r²SCAN+rVV10 (1.4% of their mean size), by 0.009 eV or less in HSE06-D3(BJ) and RPBE (under 1%), and by 0.031 eV in rev-vdW-DF2 (3%). In the 38 quickest of 64 cases that were repeated whole, r²SCAN+rVV10's values differed by a median 0.013 eV (1%). But three of those searches ended with another path or site, and had values up to fourfold, or 1.5 eV, apart. RPBE has no dispersion term, so can put a state that dispersion binds, as it does a large adsorbed molecule, far too high. The methods' agreement is therefore also counted without it. A value “on a cluster” is a hybrid's on the slab, corrected to the named method on a cluster that is cut from it, and so isn't independent of that hybrid's."}], "members": [{"member": "Si(100)-(2×1), with one H on each dimer atom", "note": "Its own record lists a doubt.", "r²SCAN+rVV10": -0.74, "HSE06-D3(BJ)": -0.9, "rev-vdW-DF2": -0.69, "RPBE": 0.24, "ωB97M-V on a cluster": -0.81}, {"member": "amorphous InGaZnO₄ with 6.9 OH per nm²", "note": "Its own record lists a doubt. A deeper minimum, in which a bond had already parted, isn't counted. It lies at whichever site of one amorphous patch its own search chose, so a difference from another member can be that of their sites.", "r²SCAN+rVV10": -2.44, "HSE06-D3(BJ)": -2.31, "rev-vdW-DF2": -1.98, "RPBE": -0.64}, {"member": "hydroxylated monoclinic HfO₂(-111), with 2.3 terminal OH and 2.3 bridging OH per nm²", "r²SCAN+rVV10": -2.92, "HSE06-D3(BJ)": -2.95, "rev-vdW-DF2": -2.38, "RPBE": -0.85}, {"member": "hydroxylated wurtzite ZnO(0001), with 5.6 bridging OH per nm²", "note": "Its own record lists a doubt. In its adsorbed state a bond of the surface's own has already changed. Its barrier is out of a deeper well, in which a ligand has passed to the surface. ", "r²SCAN+rVV10": -2.97, "HSE06-D3(BJ)": -3.15, "rev-vdW-DF2": -2.63, "RPBE": -1.72}, {"member": "hydroxylated α-Al₂O₃(0001), with 15.3 bridging OH per nm²", "note": "Its own record lists a doubt.", "r²SCAN+rVV10": -2.84, "HSE06-D3(BJ)": -2.91, "rev-vdW-DF2": -2.49, "RPBE": -1.13}, {"member": "α-cristobalite SiO₂(101) with 4.9 single silanols per nm²", "r²SCAN+rVV10": -1.33, "CCSD(T) on a cluster": -1.4, "HSE06-D3(BJ)": -1.36, "rev-vdW-DF2": -1.15, "RPBE": -0.5, "ωB97M-V on a cluster": -1.41}, {"member": "β-Si₃N₄(0001) with 6.0 NH₂ and 6.0 NH per nm²", "r²SCAN+rVV10": -2.03, "HSE06-D3(BJ)": -2.18, "rev-vdW-DF2": -1.83, "RPBE": -0.98, "ωB97M-V on a cluster": -2.12}], "agreement": {"margin": 0.03, "all methods but RPBE and ωB97M-V on a cluster and CCSD(T) on a cluster": {"on_each_member's_sign": {"agree": 7, "disagree": 0}, "on_each_pair's_order": {"agree": 20, "disagree": 1}}, "all methods": {"on_each_member's_sign": {"agree": 6, "disagree": 1}, "on_each_pair's_order": {"agree": 18, "disagree": 3}}, "HSE06-D3(BJ) against r²SCAN+rVV10": {"on_each_member's_sign": {"agree": 7, "disagree": 0}, "on_each_pair's_order": {"agree": 21, "disagree": 0}, "mean_difference": -0.07, "mean_absolute_difference_as_percent_of_the_mean_size": 4.9, "mean_absolute_difference_in_changes_between_members_as_percent_of_their_mean_size": 12.3}, "rev-vdW-DF2 against r²SCAN+rVV10": {"on_each_member's_sign": {"agree": 7, "disagree": 0}, "on_each_pair's_order": {"agree": 20, "disagree": 1}, "mean_difference": 0.303, "mean_absolute_difference_as_percent_of_the_mean_size": 13.9, "mean_absolute_difference_in_changes_between_members_as_percent_of_their_mean_size": 20.4}, "RPBE against r²SCAN+rVV10": {"on_each_member's_sign": {"agree": 6, "disagree": 1}, "on_each_pair's_order": {"agree": 18, "disagree": 3}, "mean_difference": 1.38, "mean_absolute_difference_as_percent_of_the_mean_size": 63.5, "mean_absolute_difference_in_changes_between_members_as_percent_of_their_mean_size": 56.4}, "ωB97M-V on a cluster against r²SCAN+rVV10": {"on_each_member's_sign": {"agree": 3, "disagree": 0}, "on_each_pair's_order": {"agree": 3, "disagree": 0}, "mean_difference": -0.08, "mean_absolute_difference_as_percent_of_the_mean_size": 5.9, "mean_absolute_difference_in_changes_between_members_as_percent_of_their_mean_size": 1.6}}}, {"quantity": "the reaction energy, in eV", "methods_and_checks": [{"for": ["Si(100)-(2×1), with one H on each dimer atom"], "about": "Plane-wave PAW DFT on slabs in VASP 6.6.1, with no zero-point terms. A learned potential proposed the structures, r²SCAN+rVV10 converged them, and any other method is a single point on those. This sort of step hasn't been checked against measurements. Where 17 of our saddles' energies from the gas were set against experiments, mostly for small molecules on silicon and metals, r²SCAN+rVV10 was off by 0.38 eV on average (70% of their mean size), and too low in 16. On the same structures the error was 0.30 eV (55%) in rev-vdW-DF2, 0.28 eV (51%) in RPBE. These checks, and any counts of repeated searches, are from calculations in our DFT code, another code. On our DFT code's structures for 81 cases, VASP's barriers and energies differed from that code's by a mean 0.016 eV in r²SCAN+rVV10 (1.4% of their mean size), by 0.009 eV or less in HSE06-D3(BJ) and RPBE (under 1%), and by 0.031 eV in rev-vdW-DF2 (3%). In the 38 quickest of 64 cases that were repeated whole, r²SCAN+rVV10's values differed by a median 0.013 eV (1%). But three of those searches ended with another path or site, and had values up to fourfold, or 1.5 eV, apart. RPBE has no dispersion term, so can put a state that dispersion binds, as it does a large adsorbed molecule, far too high. The methods' agreement is therefore also counted without it. A value “on a cluster” is a hybrid's on the slab, corrected to the named method on a cluster that is cut from it, and so isn't independent of that hybrid's."}, {"for": ["amorphous InGaZnO₄ with 6.9 OH per nm²", "hydroxylated monoclinic HfO₂(-111), with 2.3 terminal OH and 2.3 bridging OH per nm²", "hydroxylated wurtzite ZnO(0001), with 5.6 bridging OH per nm²", "hydroxylated α-Al₂O₃(0001), with 15.3 bridging OH per nm²"], "about": "Plane-wave PAW DFT on slabs in VASP 6.6.1, with no zero-point terms. A learned potential proposed the structures, r²SCAN+rVV10 converged them, and any other method is a single point on those. This sort of step missed our check against measurements. Against 4 measured apparent activation energies, of silanes with silica's OH and of water with Al–CH₃, with zero-point terms added, r²SCAN+rVV10 was off by 0.27 eV on average (31% of their mean size), and too low in 2. On the same structures the error was 0.26 eV (30%) in HSE06-D3(BJ), 0.28 eV (33%) in rev-vdW-DF2, 0.48 eV (56%) in RPBE. Of 5 differences over 0.3 eV between those cases, r²SCAN+rVV10 had the right sign in 3, and was off by 0.45 eV (55%) on average. One reference was measured in supercritical CO₂, and one is our slope through two measured rates. No barrier of a metal precursor, or on a nitride, was checked. As a rough test of energies, one molecule's ligand exchanges in r²SCAN+rVV10 released this share of a whole cycle's measured heat, which includes the film's condensation: 72% for Al₂O₃. These checks, and any counts of repeated searches, are from calculations in our DFT code, another code. On our DFT code's structures for 81 cases, VASP's barriers and energies differed from that code's by a mean 0.016 eV in r²SCAN+rVV10 (1.4% of their mean size), by 0.009 eV or less in HSE06-D3(BJ) and RPBE (under 1%), and by 0.031 eV in rev-vdW-DF2 (3%). In the 38 quickest of 64 cases that were repeated whole, r²SCAN+rVV10's values differed by a median 0.013 eV (1%). But three of those searches ended with another path or site, and had values up to fourfold, or 1.5 eV, apart. RPBE has no dispersion term, so can put a state that dispersion binds, as it does a large adsorbed molecule, far too high. The methods' agreement is therefore also counted without it."}, {"for": ["α-cristobalite SiO₂(101) with 4.9 single silanols per nm²", "β-Si₃N₄(0001) with 6.0 NH₂ and 6.0 NH per nm²"], "about": "Plane-wave PAW DFT on slabs in VASP 6.6.1, with no zero-point terms. A learned potential proposed the structures, r²SCAN+rVV10 converged them, and any other method is a single point on those. This sort of step missed our check against measurements. Against 4 measured apparent activation energies, of silanes with silica's OH and of water with Al–CH₃, with zero-point terms added, r²SCAN+rVV10 was off by 0.27 eV on average (31% of their mean size), and too low in 2. On the same structures the error was 0.26 eV (30%) in HSE06-D3(BJ), 0.28 eV (33%) in rev-vdW-DF2, 0.48 eV (56%) in RPBE. Of 5 differences over 0.3 eV between those cases, r²SCAN+rVV10 had the right sign in 3, and was off by 0.45 eV (55%) on average. One reference was measured in supercritical CO₂, and one is our slope through two measured rates. No barrier of a metal precursor, or on a nitride, was checked. As a rough test of energies, one molecule's ligand exchanges in r²SCAN+rVV10 released this share of a whole cycle's measured heat, which includes the film's condensation: 72% for Al₂O₃. These checks, and any counts of repeated searches, are from calculations in our DFT code, another code. On our DFT code's structures for 81 cases, VASP's barriers and energies differed from that code's by a mean 0.016 eV in r²SCAN+rVV10 (1.4% of their mean size), by 0.009 eV or less in HSE06-D3(BJ) and RPBE (under 1%), and by 0.031 eV in rev-vdW-DF2 (3%). In the 38 quickest of 64 cases that were repeated whole, r²SCAN+rVV10's values differed by a median 0.013 eV (1%). But three of those searches ended with another path or site, and had values up to fourfold, or 1.5 eV, apart. RPBE has no dispersion term, so can put a state that dispersion binds, as it does a large adsorbed molecule, far too high. The methods' agreement is therefore also counted without it. A value “on a cluster” is a hybrid's on the slab, corrected to the named method on a cluster that is cut from it, and so isn't independent of that hybrid's."}], "members": [{"member": "Si(100)-(2×1), with one H on each dimer atom", "note": "Its own record lists a doubt.", "r²SCAN+rVV10": 0.01, "HSE06-D3(BJ)": -0.23, "rev-vdW-DF2": -0.08, "RPBE": 0.32, "ωB97M-V on a cluster": -0.06}, {"member": "amorphous InGaZnO₄ with 6.9 OH per nm²", "note": "Its own record lists a doubt. A deeper minimum, in which a bond had already parted, isn't counted. It lies at whichever site of one amorphous patch its own search chose, so a difference from another member can be that of their sites.", "r²SCAN+rVV10": -0.9, "HSE06-D3(BJ)": -0.98, "rev-vdW-DF2": -0.79, "RPBE": -0.13}, {"member": "hydroxylated monoclinic HfO₂(-111), with 2.3 terminal OH and 2.3 bridging OH per nm²", "r²SCAN+rVV10": -0.99, "HSE06-D3(BJ)": -1.08, "rev-vdW-DF2": -0.76, "RPBE": -0.08}, {"member": "hydroxylated wurtzite ZnO(0001), with 5.6 bridging OH per nm²", "note": "Its own record lists a doubt. Its barrier is out of a deeper well, in which a ligand has passed to the surface. ", "r²SCAN+rVV10": -1.01, "HSE06-D3(BJ)": -1.1, "rev-vdW-DF2": -0.83, "RPBE": -0.24}, {"member": "hydroxylated α-Al₂O₃(0001), with 15.3 bridging OH per nm²", "note": "Its own record lists a doubt.", "r²SCAN+rVV10": -0.91, "HSE06-D3(BJ)": -1.0, "rev-vdW-DF2": -0.67, "RPBE": 0.25}, {"member": "α-cristobalite SiO₂(101) with 4.9 single silanols per nm²", "r²SCAN+rVV10": -0.41, "HSE06-D3(BJ)": -0.42, "rev-vdW-DF2": -0.25, "RPBE": 0.29}, {"member": "β-Si₃N₄(0001) with 6.0 NH₂ and 6.0 NH per nm²", "r²SCAN+rVV10": -0.67, "HSE06-D3(BJ)": -0.79, "rev-vdW-DF2": -0.47, "RPBE": 0.47}], "agreement": {"margin": 0.03, "all methods but RPBE and ωB97M-V on a cluster": {"on_each_member's_sign": {"agree": 6, "disagree": 0, "too_close_to_tell": 1}, "on_each_pair's_order": {"agree": 18, "disagree": 0, "too_close_to_tell": 3}}, "all methods": {"on_each_member's_sign": {"agree": 3, "disagree": 4}, "on_each_pair's_order": {"agree": 15, "disagree": 3, "too_close_to_tell": 3}}, "HSE06-D3(BJ) against r²SCAN+rVV10": {"on_each_member's_sign": {"agree": 6, "disagree": 0, "too_close_to_tell": 1}, "on_each_pair's_order": {"agree": 19, "disagree": 0, "too_close_to_tell": 2}, "mean_difference": -0.103, "mean_absolute_difference_as_percent_of_the_mean_size": 14.7, "mean_absolute_difference_in_changes_between_members_as_percent_of_their_mean_size": 17.3}, "rev-vdW-DF2 against r²SCAN+rVV10": {"on_each_member's_sign": {"agree": 6, "disagree": 0, "too_close_to_tell": 1}, "on_each_pair's_order": {"agree": 18, "disagree": 0, "too_close_to_tell": 3}, "mean_difference": 0.147, "mean_absolute_difference_as_percent_of_the_mean_size": 24.7, "mean_absolute_difference_in_changes_between_members_as_percent_of_their_mean_size": 28.5}, "RPBE against r²SCAN+rVV10": {"on_each_member's_sign": {"agree": 3, "disagree": 3, "too_close_to_tell": 1}, "on_each_pair's_order": {"agree": 15, "disagree": 3, "too_close_to_tell": 3}, "mean_difference": 0.823, "mean_absolute_difference_as_percent_of_the_mean_size": 117.6, "mean_absolute_difference_in_changes_between_members_as_percent_of_their_mean_size": 80.0}}}]}